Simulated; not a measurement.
{"film": "amorphous In–Ga–Sn–Zn oxide (In:Ga:Sn:Zn = 2:1:1:2)", "defect": "a proton", "series": "Protons in whole cells of amorphous oxides, from film to film", "method": "Plane-wave PAW DFT in our DFT code, at the one k-point (¼, ¼, ¼) and at the film's own fixed lattice. r²SCAN found the structures, with the middle of a smooth cutoff at 330 eV in the searches and then at 540 eV. HSE06, DD-PBE0 and HISS are single points at those structures, at 510 eV. DD-PBE0 has 1/ε∞ = 0.259 of exact exchange, by the film's calculated ε∞, and HISS is a double range-separated hybrid. An even number of electrons was relaxed without spin, and then tested for a lower magnetic state in r²SCAN, but not in the hybrids. \"HSE06, relaxed\" has each structure converged again in HSE06. The search alone was at the k-point (½, ½, ½). A site is named by the metals about its O in the perfect film. The proton was relaxed from three starts on every O, and from more on the lower ones, with no anneal of the film. The hydride was relaxed in holes throughout the cell, and again about the lowest. A minimum or a hop wasn't kept if its atoms that move over 0.5 Å are 20 or more, and form a chain across the cell, and so join their own images. A glass can relax for good when it's disturbed. So at low or limiting minima the defect was undone and the film relaxed, and any gain of over 0.05 eV was added back there, and at each minimum that is nearer to that film than to the first. That test can miss a gain, so a low site may still owe some of its depth to one. It can also find a gain that a form hadn't taken, which puts that form too high. At −1, H was also searched throughout the cell as a hydroxyl beside two electrons that metals trap, mostly by drawing two metals together as the O between them made way, or by making room for a lone pair on any Sn, Sb or Ge. That search was at (¼, ¼, ¼), and passed over any form whose undoing left the glass itself lower. Each such form has its own correction for images. It had no hops, so how fast it arises is unknown. The table's energies are r²SCAN single points at 540 eV on the search's structures. An O's lowest minimum may also be one that the search for hops came upon, and the low sites were searched hardest. The cell's lowest were relaxed again at 540 eV. A formation energy has the Fermi level at the same method's conduction edge, with the atoms at rest, counts O from ½O₂ and H from ½H₂, and has Kumagai and Oba's correction for a charge's images, as the mean over the cell's converged structures at that charge. The level is the Fermi level at which the lowest forms that were found at the two charges tie, wherever they lie in the cell. It's counted from that edge, so one in the gap is negative. Lengths, charges and harmonic wavenumbers are r²SCAN's. A metal counts as bonded to O and to H within 2.65 and 2.45 Å for In, 2.35 and 2.2 Å for Ga, 2.6 and 2.35 Å for Sn and 2.5 and 2.25 Å for Zn. A bond to O is broken or made if it passes that by 0.15 Å on both sides.", "film's_making": "The film is modelled by 6 cubic and periodic cells of 145 atoms, with no surface and no hydrogen of their own. They're fully oxidised (In at +3, Ga at +3, Sn at +4, Zn at +2), so no cation dopes them, and they have no carriers. A learned potential cooled each from a melt, at 30 K/ps from 1,900 to 700 K, at no pressure. Its cations began mixed at random, and cells so small can't show whether they would separate. 1 more of this film's cells was dropped for beginning to crystallise. r²SCAN relaxed the cells to zero pressure, though a cube keeps a shear stress, mostly of 1 to 2 GPa, and aged them: it put a vacancy (neutral, and +2) or a proton at each O, or a hydride beside each metal atom, relaxed, undid that and relaxed again, and kept forms that were over 0.04 eV lower with no O–O or metal–metal bond. A wider search can still find lower ones. A sputtered or ALD film isn't made so, and its structure may differ.", "known_errors": "The following tests are of the same methods in amorphous In–Ga–Zn oxides, and not in this film. In six cells of different compositions, r²SCAN's search for the proton went on with more starts at every O and about 70% more hops, which lowered the lowest site in one, by 0.06 eV. An anneal by a learned potential, of 32 ps at up to 900 K, then led to a deeper site in two, by 0.12 and 0.18 eV (9 and 15% of the long-range barrier), or in all six, by up to 0.5, if changes that span the cell count. None of those cells was of lowered density. Some of a site's depth in a hybrid may be a gain of the film's that r²SCAN lacks. The remaining tests were of defects at single sites in such films. Forms in five compositions were relaxed again in cells eight times as large, in r²SCAN at the lower cutoff and with no new search. Some bare vacancies then gave their electrons to the band, and fell by 0.4 to 1.5 eV (30% of r²SCAN's gap or more), so the small cell can hold forms that a film wouldn't. They were all three neutral ones whose filled level lay within 0.3 eV of the conduction edge, three of 13 from there to 0.7, and seven of nine at +1 within 0.6, but none of 13 deeper forms. With electrons kept at the defect, 39 levels moved by 0.05 eV (root mean square; 4% of that gap), and 81 formation energies by 0.06, but 20 others, in which more than five atoms move over 0.5 Å, by 0.18 (15%). At the same structures, 16 r²SCAN levels differed in VASP by 0.04 eV, and 40 formation energies by 0.07 (root mean squares; 3 and 5% of the gap). From each method's conduction edge, 29 levels lay on average 0.57 eV higher in r²SCAN than in the RPA with G₀W₀'s edge, and 0.40 higher in HSE06 (19 and 14% of G₀W₀'s gap). DD-PBE0's and HISS's differed from the RPA's by 2 and 5% of it (root mean squares), though their gaps are 17% wider. Those tests were made before the hydroxyl was searched at −1. With about twice the starts its energy stayed within 0.05 eV at 17 of 24 sites, fell at six, by up to 0.3 eV (about 25% of r²SCAN's gap), and rose at one, by 0.4. A site then also starts from the whole cell's other minima, which lowered about one in eight, by a median of 0.3 eV and up to 1.2. Others may be missed by as much. In cells eight times as large, 20 forms with two electrons trapped beside one H were relaxed again too. Five of the nine whose filled level lay over r²SCAN's conduction edge or within 0.3 eV of it gave them to the band, but none of 11 deeper ones. With their electrons kept, their levels moved by 0.05 eV (root mean square; 3% of r²SCAN's gap). With the hydroxyl, 13 r²SCAN levels differed in VASP by 0.02 eV (2% of the gap), and 11 lay on average 0.57 eV over the RPA's, HSE06's 0.36 over, DD-PBE0's 0.04 under and HISS's 0.06 over (19, 12, 1 and 2% of G₀W₀'s gap). The correction for images puts its whole charge at the H, which by a model of two point charges lowers its level by about 0.02 eV.", "lab_check": "Nothing that this method gives for defects in this film has been checked against measurements. Against six measured amorphous oxides with Sn or Mg, HSE06's gaps were on average 31% too narrow, and HISS's and DD-PBE0's 12 and 15% off (root mean squares). What follows is of the same method in oxides of In, Ga and Zn alone. We found no measured thermodynamic level or formation energy of this defect in an amorphous film, so those and their trends with composition are unchecked. r²SCAN and HSE06 make H a shallow donor in crystalline ZnO, In₂O₃ and β-Ga₂O₃, as H or muonium is observed to be, while DD-PBE0 and HISS put its (+1/−1) level 0.3 eV under β-Ga₂O₃'s conduction edge. In dense amorphous InGaZnO₄ each method makes the lowest H⁺ stabler than the lowest H⁻ up to the conduction edge, in all eight cells, and in HSE06 no neutral atom was stable at any of 58 sites, as measured carriers and muons imply. A hydroxyl beside two trapped electrons, which was searched after that check, is stabler than the cell's lowest H⁺ at the edge in one of them in DD-PBE0 and HISS, and in none in r²SCAN or HSE06. With no bar set, H⁻'s filled level there (at the 50 or so sites where it stood out from the valence band) was on average 27% shallower in HSE06 than a measured state that grows with H but may be OH's, and 3 to 6% deeper in HISS and DD-PBE0. Five of hydrogen's harmonic wavenumbers in crystalline ZnO and In₂O₃ were 5.3% from measured ones in r²SCAN (root mean square, with the stretches' anharmonicity taken out), which just misses our bar of 5%. HSE06's gap of amorphous InGaZnO₄ is 21% under measured ones, and DD-PBE0's and HISS's are 8 to 9% over.", "cell": {"name": "cell 5", "atoms": "In20 Ga10 Sn10 Zn20 O85", "side_Å": 12.12, "film's_density_g/cm³": 6.36, "defects_per_cm³": "6e+20"}, "table_in_r²SCAN": {"columns": "the O and its metals; and at its lowest minimum, H's distances to that O and to the next in Å, the furthest move of an atom of the film in Å, and the energy. Energies are in eV, over the table's lowest.", "rows": ["60 GaSnZn 1.005 1.73 0.5 0.79", "61 In3Sn 0.986 2.00 1.0 1.71", "62 InGaZn2 0.969 2.52 0.9 1.13", "63 InGaSnZn 1.049 1.51 0.7 1.15", "64 InGa2 1.027 1.47 0.5 1.22", "65 In2GaZn 1.039 1.48 0.6 0.26", "66 SnZn3 1.047 1.48 1.3 0.33", "67 In2SnZn 0.979 1.76 0.4 1.50", "68 InGaSn 1.021 1.54 0.7 0.97", "69 In2SnZn 0.987 1.78 0.4 0.93", "70 In2SnZn 0.975 2.31 1.2 0.54", "72 In2Zn2 0.994 1.67 0.5 1.01", "73 GaZn2 0.997 1.72 0.2 0.65", "74 InSnZn2 1.043 1.48 1.0 0.75", "75 GaSnZn 0.968 2.60 0.3 0.89", "76 InGaSnZn 0.982 1.90 0.7 1.65", "77 InGa2 0.994 1.65 0.5 0.99", "78 In2GaSn 1.010 1.71 0.5 1.46", "79 Ga2Sn 0.976 2.18 0.7 1.30", "80 GaZn3 1.031 1.57 1.4 0.75", "81 InSnZn 1.016 1.60 0.7 0.72", "82 In2Ga2 0.999 1.57 0.8 1.25", "83 InSnZn 1.002 1.68 0.6 1.06", "84 In2GaZn 1.002 1.60 0.9 0.64", "85 InGaSn 0.982 1.99 0.3 1.06", "86 In3Zn 0.975 2.20 2.0 0.52", "87 In3Zn 0.974 2.17 1.3 1.11", "88 InSn2 0.981 1.92 0.8 1.18", "89 InGa2Zn 0.978 1.87 0.9 1.16", "90 InSn2 0.977 2.21 0.7 0.66", "91 In2SnZn 1.050 1.45 0.7 0.54", "92 GaSnZn2 0.984 1.93 1.1 0.63", "93 In2SnZn 0.998 1.84 0.7 1.08", "94 InSnZn2 1.001 1.58 0.5 0.35", "95 Sn2Zn 0.973 2.40 1.0 1.08", "96 In2Sn 0.977 2.04 0.5 0.27", "97 InGaSnZn 0.969 2.03 0.3 1.39", "98 In2Sn2 0.977 1.90 0.5 1.66", "99 In2SnZn 0.975 2.11 1.3 0.09", "100 SnZn3 0.975 2.00 1.5 0.30", "101 In2Ga 1.017 1.59 0.6 0.19", "102 In2Ga2 0.982 1.93 0.5 1.43", "103 GaSnZn2 1.009 1.62 0.9 0.52", "104 InGaSn 0.979 2.28 0.4 1.61", "105 In2Zn2 0.972 2.21 1.4 0.90", "106 In2Ga 1.000 1.60 1.0 0.69", "107 In2SnZn 0.999 1.63 0.8 0.02", "108 Sn2Zn 0.992 1.79 1.3 0.89", "109 In2SnZn 1.002 1.58 1.3 0.03", "110 InZn4 1.013 1.50 1.3 0.44", "111 GaSnZn2 0.985 1.91 0.6 1.05", "112 In2SnZn 1.007 1.55 0.6 0.63", "113 In4 1.009 1.67 1.4 0.17", "114 In2SnZn 1.001 1.72 0.7 1.01", "115 InGaZn 1.022 1.55 1.8 0.65", "116 In2Ga 0.970 2.32 0.4 1.12", "117 InSnZn2 0.987 1.62 0.8 0.50", "118 InGa2Zn 1.003 1.57 0.9 0.73", "119 In2Sn 0.971 1.98 1.5 0.93", "120 InZn3 0.975 2.18 1.4 0.65", "121 In3Zn 0.982 1.96 1.3 0.00", "122 InSnZn 0.992 1.65 0.4 0.70", "123 InGaZn2 1.020 1.52 0.9 0.89", "124 GaSnZn 1.010 1.55 0.5 1.11", "125 In3 0.976 2.06 0.7 0.37", "126 InGaSnZn 1.026 1.54 0.9 1.58", "127 InGaZn2 1.019 1.49 0.8 1.38", "128 In3Sn 0.971 2.28 0.5 0.95", "129 In2Sn 0.984 1.70 0.4 0.71", "130 InZn3 1.002 1.65 1.4 0.15", "131 InSnZn2 0.988 1.69 1.3 0.67", "132 GaSnZn 0.982 1.75 0.3 0.88", "133 In3Zn 0.982 1.87 1.2 0.39", "134 InGaZn2 0.977 2.19 0.6 1.13", "135 InGaSnZn 0.976 2.10 0.9 0.71", "136 SnZn2 1.033 1.49 1.2 0.18", "137 In2Sn 1.007 1.53 0.6 0.48", "138 InZn3 0.977 2.16 0.6 1.17", "139 InGaSn 1.012 1.55 1.6 0.75", "141 In2SnZn 1.020 1.53 0.5 1.09", "142 SnZn3 0.988 2.08 0.5 1.35", "143 InGaSn 1.000 1.63 1.3 0.67", "144 In2Zn2 0.979 1.82 0.9 0.61"], "mean_eV": 0.83, "standard_deviation_eV": 0.42, "mean_by_metals_eV": {"In3Zn": "0.50 at 4 sites", "InSnZn2": "0.57 at 4 sites", "In2Sn": "0.60 at 4 sites", "InZn3": "0.66 at 3 sites", "SnZn3": "0.66 at 3 sites", "In2Ga": "0.67 at 3 sites", "In2SnZn": "0.68 at 11 sites", "GaSnZn2": "0.73 at 3 sites", "InSnZn": "0.82 at 3 sites", "In2Zn2": "0.84 at 3 sites", "GaSnZn": "0.92 at 4 sites", "InGaSn": "1.01 at 5 sites", "InGaZn2": "1.13 at 4 sites", "InGaSnZn": "1.30 at 5 sites"}}, "O_on_which_no_minimum_was_kept": {"In2SnZn": 1, "In2GaZn": 1}, "cell's_gap_eV": {"r²SCAN": 1.31, "HSE06": 2.38, "DD-PBE0": 3.16, "HISS": 3.33, "HSE06, relaxed": 2.43}, "lowest_at_charge_+1": [{"site": "O 121 (In3Zn)", "its_metals_in_the_perfect_film_(and_how_many_O_each_has)": "Zn at 1.93 Å (4 O), In at 2.05 Å (6 O), In at 2.10 Å (6 O), In at 2.54 Å (6 O)", "hydrogen_is": "a hydroxyl", "hydrogen": [{"nearest_O_Å": 0.982, "next_O_Å": 1.95, "between_those_O_Å": 2.77, "nearest_O's_metals": "Zn at 2.10 Å (4 O), In at 2.15 Å (5 O), In at 2.22 Å (6 O)", "Bader_charge_e": 0.63}], "H's_wavenumbers_cm⁻¹": [3431, 907, 874], "film's_change": {"furthest_move": "Zn by 1.34 Å", "move_over_0.5_Å": "2 Zn, 2 In, 7 O and 1 Ga", "bonds_broken": "5 In–O, 2 Ga–O and 3 Zn–O", "bonds_made": "3 In–O and 3 Zn–O"}, "atoms_within_3.5_Å_xyz": "H 0.00 0.00 0.00; O -0.28 0.92 0.20; O 1.16 -0.95 -1.26; O -0.89 -1.70 0.82; Zn 0.91 1.44 1.86; In 0.91 2.04 -1.29; In -2.16 0.78 1.22; O 1.15 -0.37 2.52; In 0.50 -2.85 -0.31; Ga -0.34 -1.42 2.59; In -0.20 -1.17 -2.86; O 1.94 2.47 0.60; O -0.15 0.98 -3.05; O 3.31 0.10 0.71; O -3.40 -0.35 -0.10; O -1.67 -0.20 3.03; O -2.39 2.08 -1.48", "formation_energy_eV": {"r²SCAN": -1.38, "HSE06": -1.37, "DD-PBE0": -1.05, "HISS": -1.28, "HSE06, relaxed": -1.33}}, {"site": "O 107 (In2SnZn)", "its_metals_in_the_perfect_film_(and_how_many_O_each_has)": "Zn at 2.00 Å (5 O), Sn at 2.17 Å (6 O), In at 2.19 Å (6 O), In at 2.47 Å (6 O)", "hydrogen_is": "a hydroxyl", "hydrogen": [{"nearest_O_Å": 0.998, "next_O_Å": 1.64, "between_those_O_Å": 2.62, "nearest_O's_metals": "Zn at 2.05 Å (5 O), In at 2.16 Å (6 O)", "Bader_charge_e": 0.61}], "H's_wavenumbers_cm⁻¹": [3052, 1244, 848], "film's_change": {"furthest_move": "Zn by 0.83 Å", "move_over_0.5_Å": "1 Zn and 1 O", "bonds_broken": "1 In–O, 2 Sn–O and 1 Zn–O", "bonds_made": "1 Zn–O"}, "atoms_within_3.5_Å_xyz": "H 0.00 0.00 0.00; O 0.15 0.98 0.14; O -0.05 -1.63 0.14; Zn 2.04 0.58 0.80; In -1.86 1.78 0.25; O 2.41 -0.41 -1.00; Ga 0.08 -1.61 2.22; O -1.47 -0.57 2.36; In -1.91 -2.02 -0.57; O 1.92 -1.34 1.83; In 1.69 -2.35 -0.77; O -2.98 0.04 -0.47; O -1.59 1.80 -2.04; Sn 0.36 1.92 -2.71; O -1.84 -1.32 -2.54", "formation_energy_eV": {"r²SCAN": -1.35, "HSE06": -1.29, "DD-PBE0": -0.96, "HISS": -1.02, "HSE06, relaxed": -1.25}}, {"site": "O 99 (In2SnZn)", "its_metals_in_the_perfect_film_(and_how_many_O_each_has)": "Sn at 2.13 Å (6 O), In at 2.20 Å (5 O), In at 2.28 Å (7 O), Zn at 2.43 Å (5 O)", "hydrogen_is": "a hydroxyl", "hydrogen": [{"nearest_O_Å": 0.986, "next_O_Å": 1.75, "between_those_O_Å": 2.7, "nearest_O's_metals": "Sn at 2.14 Å (6 O), Zn at 2.29 Å (5 O), In at 2.36 Å (7 O)", "Bader_charge_e": 0.61}], "H's_wavenumbers_cm⁻¹": [3312, 1066, 904], "film's_change": {"furthest_move": "In by 0.95 Å", "move_over_0.5_Å": "1 In and 2 O", "bonds_broken": "3 In–O", "bonds_made": "3 In–O"}, "atoms_within_3.5_Å_xyz": "H 0.00 0.00 0.00; O -0.55 0.82 0.01; O 1.40 -1.06 0.10; Sn 0.85 2.42 -0.28; In 1.02 -1.59 2.04; O 0.31 0.27 2.75; Zn 0.77 -2.46 -1.07; Zn -2.74 0.36 -0.51; In -1.26 1.57 2.13; O -2.51 -1.53 -0.64; O 1.90 1.55 -1.76; O 2.32 1.65 1.03; In 2.97 -0.04 -0.80; O -0.14 -3.18 0.74; O -0.58 3.33 0.81", "formation_energy_eV": {"r²SCAN": -1.24, "HSE06": -1.07, "DD-PBE0": -0.73, "HISS": -0.65, "HSE06, relaxed": -1.02}}], "lowest_H⁻_at_charge_−1,_from_161_starts": [{"hydrogen_is": "H on metal", "hydrogen": [{"nearest_O_Å": 2.439, "its_metals": "In at 1.83 Å (5 O), In at 1.99 Å (5 O)", "Bader_charge_e": -0.44}], "H's_wavenumbers_cm⁻¹": [1511, 1100, 530], "film's_change": {"furthest_move": "O by 1.27 Å", "move_over_0.5_Å": "2 O and 1 In", "bonds_broken": "3 In–O and 2 Zn–O", "bonds_made": "2 In–O and 1 Zn–O"}, "atoms_within_3.5_Å_xyz": "H 0.00 0.00 0.00; In 1.33 0.42 1.19; In 0.62 0.50 -1.82; O 0.46 -1.62 -1.77; O -0.58 0.51 2.38; Zn -1.91 -0.63 1.52; O 2.27 1.26 -0.58; O -1.93 -1.91 0.03; O -1.57 0.96 -2.02; Zn -2.29 -0.74 -1.52; O 0.68 2.60 1.28; O -2.67 1.35 0.58; O 3.05 -1.02 0.88; In -1.34 2.56 1.78; Sn -0.77 -3.16 -1.09; Ga -2.36 2.35 -1.06", "formation_energy_eV": {"r²SCAN": 1.04, "HSE06": 0.89, "DD-PBE0": 0.53, "HISS": 0.39, "HSE06, relaxed": 0.84}}, {"hydrogen_is": "H on metal", "hydrogen": [{"nearest_O_Å": 2.476, "its_metals": "In at 1.84 Å (5 O), In at 1.97 Å (5 O)", "Bader_charge_e": -0.45}], "H's_wavenumbers_cm⁻¹": [1478, 1114, 548], "film's_change": {"furthest_move": "O by 1.23 Å", "move_over_0.5_Å": "5 O and 1 Zn", "bonds_broken": "3 In–O, 1 Sn–O and 3 Zn–O", "bonds_made": "2 In–O and 2 Zn–O"}, "atoms_within_3.5_Å_xyz": "H 0.00 0.00 0.00; In 1.30 0.50 1.21; In 0.59 0.48 -1.81; O 0.67 -1.69 -1.68; Zn -1.85 -0.67 1.58; O -0.50 0.46 2.46; O 2.28 1.24 -0.58; O -1.88 -1.94 0.04; O -1.59 0.89 -2.00; Zn -2.33 -0.78 -1.45; O -2.63 1.31 0.60; O 0.69 2.62 1.30; Zn 2.14 -2.38 -0.42; O 3.01 -1.03 0.74; In -1.32 2.49 1.84; Ga -2.33 2.30 -1.03; O 0.61 2.71 -2.08; Sn -0.77 -3.22 -1.10", "formation_energy_eV": {"r²SCAN": 1.06, "HSE06": 0.91, "DD-PBE0": 0.56, "HISS": 0.44, "HSE06, relaxed": 0.84}}], "level_(+1/−1)_with_H⁻_alone_at_−1,_from_the_conduction_edge_eV": {"r²SCAN": 1.21, "HSE06": 1.13, "DD-PBE0": 0.79, "HISS": 0.84, "HSE06, relaxed": 1.08}, "methods_agree_on_its_sign": true, "lowest_hydroxyls_beside_two_trapped_electrons_at_charge_−1,_from_375_starts": [{"hydrogen_is": "a hydroxyl", "hydrogen": [{"nearest_O_Å": 0.978, "next_O_Å": 1.85, "between_those_O_Å": 2.8, "nearest_O's_metals": "Sn at 2.06 Å (6 O), In at 2.40 Å (5 O)", "Bader_charge_e": 0.6}], "trapped_electrons": {"of_the_highest_filled_level": "Sn with 4 O has 18% (and gains 0.83 e), In with 5 O has 9% (and gains 0.25 e)", "closest_of_those_metals": "Sn–In at 2.78 Å, against 3.27 in the perfect film"}, "H's_wavenumbers_cm⁻¹": [3449, 1113, 646], "film's_change": {"furthest_move": "O by 1.86 Å", "move_over_0.5_Å": "5 O, 3 Zn and 3 In", "bonds_broken": "5 In–O, 1 Ga–O, 3 Sn–O and 4 Zn–O", "bonds_made": "3 In–O, 1 Ga–O, 1 Sn–O and 3 Zn–O"}, "atoms_within_3.5_Å_xyz": "H 0.00 0.00 0.00; O 0.39 -0.25 -0.86; O -0.61 0.94 1.47; O -0.75 -2.31 0.54; Sn -0.07 1.17 -2.28; Zn 1.84 -0.04 2.03; In 1.04 -2.52 -0.43; In -2.49 1.16 0.59; O -2.10 1.19 -1.60; O 2.31 1.60 0.80; O 0.39 2.70 -1.05; In 0.49 2.79 1.06; O 1.30 -1.99 2.03; Ga -0.50 -2.34 2.46", "formation_energy_eV": {"r²SCAN": 0.09, "HSE06": -0.21, "DD-PBE0": -0.56, "HISS": -0.67, "HSE06, relaxed": -0.26}, "notes": ["It came from the search at a single site, whose runs are in that one's record."]}, {"hydrogen_is": "a hydroxyl", "hydrogen": [{"nearest_O_Å": 0.975, "next_O_Å": 1.85, "between_those_O_Å": 2.71, "nearest_O's_metals": "Sn at 2.09 Å (6 O), Zn at 2.45 Å (6 O)", "Bader_charge_e": 0.58}], "trapped_electrons": {"of_the_highest_filled_level": "Sn with 4 O has 17% (and gains 0.74 e), In with 4 O has 11% (and gains 0.36 e)", "closest_of_those_metals": "Sn–In at 2.73 Å, against 3.27 in the perfect film"}, "H's_wavenumbers_cm⁻¹": [3512, 969, 732], "film's_change": {"furthest_move": "O by 1.69 Å", "move_over_0.5_Å": "3 O and 2 Zn", "bonds_broken": "4 In–O, 1 Ga–O and 3 Sn–O", "bonds_made": "3 In–O, 1 Ga–O, 1 Sn–O and 2 Zn–O"}, "atoms_within_3.5_Å_xyz": "H 0.00 0.00 0.00; O 0.71 0.55 -0.39; O -0.38 -1.61 0.83; Zn 1.49 0.89 1.91; O -0.50 1.73 1.85; In 1.41 -2.18 -0.13; Sn 0.01 1.81 -1.91; O -1.98 1.76 -1.21; In -2.25 -2.03 0.14; O -2.14 -1.26 -1.79; In -2.39 1.82 0.96; O 1.04 -1.94 -2.26; O -0.10 0.30 -3.25; O 1.54 -1.29 2.61; Ga -0.29 -1.65 2.88; Ga -0.70 -1.55 -2.93; O -3.42 0.01 0.29", "formation_energy_eV": {"r²SCAN": 0.18, "HSE06": -0.08, "DD-PBE0": -0.42, "HISS": -0.44, "HSE06, relaxed": -0.15}}, {"hydrogen_is": "a hydroxyl", "hydrogen": [{"nearest_O_Å": 0.971, "next_O_Å": 1.84, "between_those_O_Å": 2.81, "nearest_O's_metals": "Zn at 1.98 Å (4 O), In at 2.17 Å (5 O), In at 2.64 Å (7 O)", "Bader_charge_e": 0.58}], "trapped_electrons": {"of_the_highest_filled_level": "Sn with 4 O has 26% (and gains 0.93 e)"}, "H's_wavenumbers_cm⁻¹": [3561, 1000, 684], "film's_change": {"furthest_move": "O by 1.21 Å", "move_over_0.5_Å": "2 O", "bonds_broken": "1 In–O, 1 Sn–O and 1 Zn–O", "bonds_made": "2 In–O and 1 Zn–O"}, "atoms_within_3.5_Å_xyz": "H 0.00 0.00 0.00; O 0.78 -0.46 -0.35; O -1.39 0.88 0.83; Zn -2.24 -0.80 -0.01; Zn 2.46 0.36 0.34; O -1.14 -1.88 1.39; O 1.06 -0.61 2.42; In 0.38 -1.85 -1.97; O -1.71 -1.39 -1.74; In -0.58 2.79 -0.02; Sn -0.95 -0.35 2.71; In 1.20 -2.46 1.31; O 1.55 2.69 0.40; Sn 0.04 0.85 -3.22; O 3.00 -1.63 0.44", "formation_energy_eV": {"r²SCAN": 0.55, "HSE06": 0.3, "DD-PBE0": -0.05, "HISS": -0.19, "HSE06, relaxed": 0.26}}], "that_level_with_the_lower_of_H⁻_and_a_hydroxyl_beside_two_trapped_electrons_eV": {"r²SCAN": 0.73, "HSE06": 0.58, "DD-PBE0": 0.24, "HISS": 0.3, "HSE06, relaxed": 0.53}, "methods_agree_on_that_one's_sign": true, "notes": ["The defect was undone at 60 minima of charge +1, and the film gained under 0.05 eV at each."], "run_times": ["rough r²SCAN relaxations of a search, in our DFT code, 170 runs (145 to 146 atoms): 60 to 2,395 s each on 4 vCPUs (AMD EPYC, AMD EPYC 9755, Intel Xeon).", "r²SCAN single points at the search's sites, with the search for lower states, in our DFT code, 4 runs (146 atoms): 42 to 93 s each on one H100.", "r²SCAN relaxation and single point, in our DFT code, 13 runs (145 to 146 atoms): 119 to 682 s each on 8 vCPUs (AMD EPYC, AMD EPYC 9755, Intel Xeon).", "single points in HSE06, DD-PBE0, HISS, with the search for lower states, in our DFT code, 20 runs (145 to 146 atoms): 36 to 66 s each on one H100.", "HSE06 relaxation and single point, in our DFT code, 12 runs (145 to 146 atoms): 21 to 46 s each on one H100.", "single points in r²SCAN, HSE06, DD-PBE0, HISS, with the search for lower states, in our DFT code (145 atoms): 97 s on one H100.", "single points in HSE06, with the search for lower states, in our DFT code (145 atoms): 36 s on one H100.", "the whole cell's rough r²SCAN force constants, by finite differences, in our DFT code, 15 runs (146 atoms): 102 to 140 s each on one H100.", "r²SCAN saddle search and single point, in our DFT code, 8 runs (146 atoms): 146 to 648 s each on 8 vCPUs (AMD EPYC, AMD EPYC 9755, Intel Xeon).", "HSE06 saddle search and single point, in our DFT code, 8 runs (146 atoms): 26 to 34 s each on one H100.", "the molecule H₂ in each method, in our DFT code (2 atoms): 61 s on one H200.", "r²SCAN force constants by finite differences, in our DFT code, 11 runs (146 atoms): 184 to 564 s each on 8 vCPUs (AMD EPYC, AMD EPYC 9755, Intel Xeon)."]}